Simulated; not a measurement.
{"guest": "I", "face": "Ru(0001)", "about": "I in place of Ru, from the face inwards. That bears on whether it gathers at the face of a growing film of Ru, or is buried in it. The face was cut from the crystal with a = 2.71, c = 4.28 Å.", "method": "Plane-wave PAW DFT in VASP 6.6.1, with its usual datasets at 450 eV. rev-vdW-DF2 made the structures, from the proposals of the learned potential PET-MAD. RPBE, BEEF-vdW and r²SCAN+rVV10 are single points on those, with all lengths scaled to each one's own lattice. The face is an ideal one, in a small cell with no other defect, and energies are electronic unless they say otherwise. The slab is Ru54, 10.6 Å thick with its lowest 18 atoms held, in a cell of 0.57 nm² by 24.2 Å. Its k-mesh is 3×3 for structures and 4×4 shifted for energies, which are extrapolated from a Gaussian smearing of 0.2 eV, and have a dipole correction. The slab's runs have no spin, and each state was tested for a magnet from one start in rev-vdW-DF2. Against rev-vdW-DF2's, lengths are +0.9% in RPBE, +0.8% in BEEF-vdW, -0.3% in r²SCAN+rVV10. The guest is counted from HI less ½ H2, in the gas, and the atom that it replaces from solid Ru.", "search": "One Ru atom was replaced in each of 3 of its planes. At each site, PET-MAD relaxed 32 starts up to 1.5 Å off the site, and DFT the lowest one or two that stayed within 2.4 Å of it and left the other atoms on theirs. Any structure in which whole planes of the film had slid was set aside, even if lower, since these values are for the unfaulted film. The guest may be lower between the atoms, on top of the face, or where a neighbour has filled the site, none of which is sought here, and nor is any barrier.", "known_errors": ["Our check against measurements, mostly quoted ones, had only lone atoms in pure metals, with no halogen and only two on a lattice site. It added the interstitials' zero-point energies. For the deepest H's energy against the enthalpy of solution in the bulk, in 14 cases (H), rev-vdW-DF2 was off by a mean 0.11 eV (24% of their mean size), and by 21% in the changes between them, which met our mark. The first figure is 42% in RPBE, 52% in BEEF-vdW and 23% in r²SCAN+rVV10. For the face's state against the deepest, beside the enthalpy of segregation, in 15 cases (C, S, Si and H), rev-vdW-DF2 was off by a mean 0.29 eV (23% of their mean size), and by 56% in the changes between them, which missed our mark. The first figure is 25% in RPBE, 25% in BEEF-vdW and 30% in r²SCAN+rVV10. Those on a lattice site were off by 0.70 eV (50%) and 0.75 eV (79%), against measurements that we had marked beforehand as weak.", "In random samples, the differences between a case's states and tops moved by a mean 0.01 eV (1% of their mean size) and at most 0.10 eV, in 174 cases, with two more k-points each way in rev-vdW-DF2. Lone atoms' formation energies then moved by a mean 0.01 eV (1% of their mean size) and at most 0.14 eV, in 171 cases. The Bader charges' grid wasn't tested.", "Our DFT code, a second code with its own datasets, differed on the energies between states and tops by a mean 0.02 eV (1% of their mean size) and at most 0.14 eV, in 122 cases, and in r²SCAN+rVV10 by a mean 0.02 eV (1% of their mean size) and at most 0.15 eV, in 122 cases. It didn't repeat the formation energies.", "On lattice sites, a larger slab moved those differences in rev-vdW-DF2 by a mean 0.11 eV (13% of their mean size) and at most 0.53 eV, in 18 cases, and the formation energies by a mean 0.09 eV (5% of their mean size) and at most 0.59 eV, in 20 cases.", "Between the atoms, a larger slab moved those differences in rev-vdW-DF2 by a mean 0.08 eV (4% of their mean size) and at most 0.37 eV, in 9 cases, and the formation energies by a mean 0.05 eV (4% of their mean size) and at most 0.20 eV, in 9 cases.", "With three times the starts, on the same potential, 1 of 119 states and 1 of 15 tops were new or over 0.05 eV lower."], "sites": [{"site_under_the_outermost_atoms_Å": 0.0, "the_guest_lies": "beside or over the vacancy, rather than in it", "formation_energy_eV": {"rev-vdW-DF2": -1.11, "RPBE": -0.4, "BEEF-vdW": -0.87, "r²SCAN+rVV10": -1.14, "range": "0.74 eV, 84% of their mean size", "signs": "agree"}, "energy_over_that_at_4.2_Å_eV": {"rev-vdW-DF2": -4.69, "RPBE": -4.59, "BEEF-vdW": -4.52, "r²SCAN+rVV10": -5.03, "range": "0.51 eV, 11% of their mean size", "signs": "agree"}, "in_rev-vdW-DF2": {"move_off_the_site_Å": 1.29, "height_over_the_clean_face's_outermost_atoms_Å": 1.29, "nearest_neighbours_Å": {"Ru": [3.03, 3.04, 3.05, 3.06, 3.07, 3.08, 3.69]}, "bader_charge_e": -0.18, "largest_move_of_a_film_atom_Å": 0.07, "it_and_its_neighbours_Å": "I 0.00 0.00 1.29; Ru 2.75 -0.01 0.01; Ru 1.36 2.40 0.01; Ru 1.36 -2.41 0.01; Ru -1.41 2.39 0.01; Ru -1.41 -2.41 0.01; Ru -2.80 -0.01 0.01; Ru 1.31 0.76 -2.08"}}, {"site_under_the_outermost_atoms_Å": 2.1, "the_guest_lies": "in the site", "formation_energy_eV": {"rev-vdW-DF2": 3.65, "RPBE": 4.25, "BEEF-vdW": 3.7, "r²SCAN+rVV10": 3.91, "range": "0.60 eV, 15% of their mean size", "signs": "agree"}, "energy_over_that_at_4.2_Å_eV": {"rev-vdW-DF2": 0.08, "RPBE": 0.07, "BEEF-vdW": 0.05, "r²SCAN+rVV10": 0.03, "range": "0.05 eV, of values near zero", "signs": "too near zero to tell"}, "in_rev-vdW-DF2": {"move_off_the_site_Å": 0.06, "height_over_the_clean_face's_outermost_atoms_Å": -2.0, "nearest_neighbours_Å": {"Ru": [2.66, 2.66, 2.66, 2.74, 2.74, 2.74, 2.78, 2.78, 2.78, 2.78, 2.78, 2.78]}, "bader_charge_e": 0.19, "largest_move_of_a_film_atom_Å": 0.13, "it_and_its_neighbours_Å": "I 0.00 0.00 -2.00; Ru -1.43 -0.82 0.10; Ru 0.00 1.65 0.10; Ru 1.43 -0.82 0.10; Ru -1.39 -0.80 -4.22; Ru 0.00 1.60 -4.22; Ru 1.39 -0.80 -4.22; Ru -1.40 2.40 -2.03; Ru 1.40 2.40 -2.03; Ru 1.38 -2.41 -2.03; Ru -2.78 0.01 -2.03; Ru 2.78 0.01 -2.03; Ru -1.38 -2.41 -2.03"}}, {"site_under_the_outermost_atoms_Å": 4.2, "the_guest_lies": "in the site", "formation_energy_eV": {"rev-vdW-DF2": 3.57, "RPBE": 4.18, "BEEF-vdW": 3.65, "r²SCAN+rVV10": 3.89, "range": "0.61 eV, 16% of their mean size", "signs": "agree"}, "in_rev-vdW-DF2": {"move_off_the_site_Å": 0.02, "height_over_the_clean_face's_outermost_atoms_Å": -4.18, "nearest_neighbours_Å": {"Ru": [2.74, 2.74, 2.74, 2.74, 2.74, 2.74, 2.79, 2.79, 2.79, 2.79, 2.79, 2.79]}, "bader_charge_e": 0.1, "largest_move_of_a_film_atom_Å": 0.12, "it_and_its_neighbours_Å": "I 0.00 0.00 -4.18; Ru 1.39 0.80 -6.39; Ru 0.00 -1.60 -6.39; Ru -1.39 0.80 -6.39; Ru -1.37 0.79 -1.94; Ru 0.00 -1.59 -1.94; Ru 1.37 0.79 -1.94; Ru 1.39 2.42 -4.15; Ru 2.79 -0.01 -4.15; Ru -1.39 2.42 -4.15; Ru 1.40 -2.41 -4.15; Ru -2.79 -0.01 -4.15; Ru -1.40 -2.41 -4.15"}}], "run_times": ["rev-vdW-DF2 single points on a crystal at several volumes in VASP (2 atoms): 370 s on 16 vCPUs (AMD EPYC).", "RPBE single points on a crystal at several volumes in VASP (2 atoms): 45 s on 16 vCPUs (AMD EPYC).", "BEEF-vdW single points on a crystal at several volumes in VASP (2 atoms): 384 s on 16 vCPUs (AMD EPYC).", "r²SCAN+rVV10 single points on a crystal at several volumes in VASP (2 atoms): 132 s on 16 vCPUs (AMD EPYC).", "a search with the learned potential PET-MAD, 4 runs (54 atoms): 35 to 51 s each on 16 vCPUs (AMD EPYC, Intel Xeon).", "rev-vdW-DF2 relaxation of a slab in VASP, with the learned potential PET-MAD choosing the steps, 5 runs (54 atoms): 878 to 1,279 s each on 16 vCPUs (AMD EPYC, Intel Xeon).", "rev-vdW-DF2 single point on a slab in VASP, with Bader's charges by critic2, 4 runs (54 atoms): 446 to 676 s each on 16 vCPUs (AMD EPYC, Intel Xeon).", "RPBE, BEEF-vdW and r²SCAN+rVV10 single points on a slab in VASP, 4 runs (54 atoms): 3,203 to 6,851 s each on 16 vCPUs (AMD EPYC, Intel Xeon).", "rev-vdW-DF2 test for spin in VASP, 4 runs (54 atoms): 1,461 to 2,623 s each on 16 vCPUs (AMD EPYC, Intel Xeon).", "rev-vdW-DF2 relaxation of a molecule, and its single points in four functionals, in VASP, 2 runs (2 atoms): 132 to 291 s each on 16 vCPUs (AMD EPYC, Intel Xeon)."]}